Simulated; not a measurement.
{"formula": "AgGaGeS4", "space_group": "P1", "property": "Bader charges", "method": {"name": "r²SCAN, with Bader's analysis of the density", "program": "our DFT code", "known_error": "In our tests on over 100 crystals, our DFT code's and VASP's mean charges of an element differed by 0.01 e in the median, and by about 0.3 e at most, in perchlorates, where our DFT code's match a calculation with all the electrons."}, "notes": ["Sites are numbered by element in the order of the structure's list, and are given only where an element's atoms differ by 0.05 e or more.", "A Bader charge is not an oxidation state: in a salt it's usually smaller, and in an alloy it also counts how the atoms share the space.", "Our own script averages the atoms' charges, and gives any maximum of the density on a bond between two like atoms of a non-metal or metalloid to those atoms.", "The remaining notes are on the crystal's structure and ground state.", "r²SCAN puts Cu's and Ag's filled d levels too high, so such a compound's gap is typically 0.6 to 1.1 eV too narrow, and can close."], "caution": "The crystal's structure or ground state is in some doubt; see the notes after the results.", "structure": {"cell": {"a": 6.899, "b": 6.911, "c": 11.953, "alpha": 75.66, "beta": 82.72, "gamma": 61.04}, "sites": [["Ag", "1a", 0, 0, 0], ["Ag", "1a", 0.1475, 0.41, 0.5028], ["Ag", "1a", 0.4843, 0.6669, 0.6721], ["Ga", "1a", 0.0624, 0.5314, 0.815], ["Ga", "1a", 0.3152, 0.2921, 0.0853], ["Ga", "1a", 0.8299, 0.0218, 0.5853], ["Ge", "1a", 0.0685, 0.0313, 0.3056], ["Ge", "1a", 0.5555, 1.0084, 0.8563], ["Ge", "1a", 0.5685, 0.9964, 0.3509], ["S", "1a", 0.0012, 0.2461, 0.1299], ["S", "1a", 0.1302, 0.6721, 0.6268], ["S", "1a", 0.1995, 0.1545, 0.8178], ["S", "1a", 0.2187, 0.6043, 0.9428], ["S", "1a", 0.4198, 0.3404, 0.2461], ["S", "1a", 0.4258, 0.7774, 0.3336], ["S", "1a", 0.5178, 0.0176, 0.537], ["S", "1a", 0.6221, 0.9882, 0.0358], ["S", "1a", 0.6923, 0.6507, 0.8415], ["S", "1a", 0.72, 0.1944, 0.7369], ["S", "1a", 0.9111, 0.251, 0.4355], ["S", "1a", 0.9321, 0.788, 0.3175]], "relaxed_in": "r²SCAN", "starting_structure": "a calculated one from the Materials Project"}, "values": {"mean_charges_e": {"Ag": 0.49, "Ga": 1.32, "Ge": 1.42, "S": -0.81}, "charges_of_unlike_sites_e": {"S1": -0.77, "S2": -0.87, "S3": -0.82, "S4": -0.89, "S5": -0.8, "S6": -0.72, "S7": -0.82, "S8": -0.8, "S9": -0.8, "S10": -0.84, "S11": -0.81, "S12": -0.75}, "mean_basin_volumes_Å3": {"Ag": 22.9, "Ga": 12.2, "Ge": 12.5, "S": 28.1}}, "ground_state": {"method": "r²SCAN", "program": "our DFT code", "energy_above_hull_meV_per_atom": 14, "magnetic_order": "none"}, "notes_on_the_results": {"notes": ["The remaining notes are on the crystal's structure and ground state.", "Another structure of this formula, one from Alexandria in space group I-4, lies 14 meV per atom below the crystal."]}, "run_times": {"this_property": ["Our DFT code, r²SCAN single point with Bader charges (21 atoms, 108 k-points): 39 s on 16 vCPUs (AMD EPYC)."]}}